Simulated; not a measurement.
{"formula": "Tl2HgSnSe4", "space_group": "I-42m", "property": "electronic permittivity and Born charges", "method": {"name": "HSE06 perturbation theory, with the ions held, on the structure from r²SCAN+rVV10", "program": "dft", "known_error": "In our tests of HSE06 on 19 crystals without moments, the electronic permittivity was typically 2% from the measured one, and at worst 35% too low."}, "notes": ["The structure's stability wasn't tested in HSE06.", "The values leave out spin–orbit coupling.", "The remaining notes are on the crystal's structure and ground state.", "Without spin–orbit coupling, a narrow gap in r²SCAN+rVV10 of a compound of Sb, Te, Hg or Tl can be too wide as well as too narrow."], "caution": "Some of these results are doubtful; see the notes after them.", "values": {"electronic_permittivity": null, "refractive_index": null, "principal_refractive_indices": null, "birefringence": null, "reflectance_below_the_gap": null, "electronic_polarisability_Å3_per_formula_unit": null, "electronic_permittivity_tensor": null, "born_charges_e": null}, "structure": {"cell": {"a": 8.029, "c": 6.931}, "sites": [["Tl", "4c", 0, 0.5, 0], ["Hg", "2a", 0, 0, 0], ["Sn", "2b", 0, 0, 0.5], ["Se", "8i", 0.1749, 0.1749, 0.2681]], "relaxed_in": "r²SCAN+rVV10", "starting_structure": "a calculated one from the Materials Project"}, "ground_state": {"method": "r²SCAN+rVV10", "program": "dft", "energy_above_hull_meV_per_atom": 0, "magnetic_order": "none"}, "notes_on_the_results": {"notes": ["Those differ slightly, which adds to the error of any difference between the runs, and can by itself fail a check.", "The numbers that follow are only as calculated, and are too unsure to count as results. The response to a field didn't converge with the k-points of our usual mesh, and no finer one was run.", "Electronic permittivity ε∞, with the ions held: 7.88 in the plane of a and b and 9.21 along c, with a mean of 8.32. Well below the gap and above the vibrations, the mean gives a refractive index of 2.885, and the birefringence is 0.228, with the higher index for a field along c.", "Born charges in e, as means over directions: Tl +2.33 (principal values +2.01, +2.19 and +2.79), Hg +2.57 (principal values +2.01, +2.01 and +3.70), Sn +2.99 (principal values +2.44, +2.44 and +4.09), Se −2.55 (principal values −2.96, −2.39 and −2.32).", "Where the gap without exact exchange is narrow or closed, as it is here, HSE06's electronic permittivity can be far off."]}, "run_times": {"this_property": ["HSE06 single point (8 atoms, 32 k-points): 16 s on 16 vCPUs (AMD EPYC).", "HSE06 DFPT permittivity and Born charges with their ground state (8 atoms, 32 k-points): 10 min on 16 vCPUs (AMD EPYC).", "r²SCAN DFPT permittivity and Born charges with their ground state (8 atoms, 32 k-points): 2.5 min on 4 vCPUs (AMD EPYC).", "r²SCAN DFPT permittivity and Born charges with their ground state (8 atoms, 5×5×5 k-mesh, 7×7×7 k-mesh for the density and further k-points of its own for the field's response): 2.6 min on 4 vCPUs (Intel Xeon 6975P-C).", "Together these used 3.2 vCPU-hours."]}}